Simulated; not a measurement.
{"formula": "BaTe4O9", "space_group": "C2/c", "property": "the electronic and static permittivities, Born charges and optical vibrations at Γ", "method": {"name": "the dielectric response, starting from the crystal as relaxed in HSE06+D3", "program": "our DFT code", "run_in": "HSE06+D3", "by_quantity": ["birefringence: HSE06+D3, of the electrons alone, at long wavelengths; in size", "refractive index: HSE06+D3, of the electrons alone, at long wavelengths"], "in_general": "Perturbation theory gives the electronic permittivity and, except in most magnets, the Born charges. Where it can't take the ground state's functional, another stands in. Harmonic vibrations give the ions' part. Against measurements, r²SCAN's electronic permittivity was typically 5% off (HSE06's 2%), at worst 31% high or 66% low, and the top frequency 3%. Across 120 crystals, r²SCAN's static permittivity was typically 4% off below 20, and 21% above. Our DFT code gives the electrons' response and force constants. A repeat uses VASP. Our own scripts take slopes where runs give only forces or Berry phases, impose symmetry and sum rules, find the modes, and apply Gonze and Lee's formulas.", "caveats": ["Those differ slightly, which adds to the error of any difference between the runs, and can by itself fail a check."]}, "caution": "Some of these results are doubtful; see the notes after them.", "values": {"electronic_permittivity": 4.0, "static_permittivity": 17.6, "refractive_index": 2.001, "birefringence": 0.16, "lowest_optical_vibration_at_Γ_in_cm⁻¹": 21, "highest_vibration_at_Γ_without_the_longitudinal_shift_in_cm⁻¹": 818, "highest_vibration_at_Γ_with_the_longitudinal_shift_in_cm⁻¹": 819}, "structure": {"cell": {"a": 19.275, "b": 4.451, "c": 22.985, "beta": 113.1}, "sites": [["Ba", "8f", 0.2092, 0.218, 0.1603], ["Te", "8f", 0.0358, 0.3219, 0.6519], ["Te", "8f", 0.0836, 0.3408, 0.5099], ["Te", "8f", 0.1095, 0.1742, 0.2812], ["Te", "8f", 0.1974, 0.0076, 0.4498], ["O", "8f", 0.0068, 0.4926, 0.0563], ["O", "8f", 0.0555, 0.2777, 0.182], ["O", "8f", 0.0854, 0.219, 0.7456], ["O", "8f", 0.1118, 0.2539, 0.435], ["O", "8f", 0.1247, 0.2622, 0.642], ["O", "8f", 0.1376, 0.3116, 0.0323], ["O", "8f", 0.1654, 0.0738, 0.8601], ["O", "8f", 0.2009, 0.2373, 0.2759], ["O", "8f", 0.2379, 0.1782, 0.5513]], "relaxed_in": "HSE06+D3", "starting_structure": "a measured one from the Crystallography Open Database"}, "notes_on_the_results": {"notes": ["Our DFT code calculated the response to a field and the vibrations at Γ by perturbation theory in HSE06+D3, for the relaxed crystal. The field's k-mesh was a little too coarse. So the response is corrected by two thirds of the change that r²SCAN shows from that mesh to a converged one, since HSE06's electronic permittivity changed by about that share in our tests. Uncorrected, its mean is 3.97.", "Electronic permittivity ε∞, with the ions held: 3.77 along b, and from 3.83 to 4.41 in the plane of a and c, with a mean of 4.00. Well below the gap and above the vibrations, the mean gives a refractive index of 2.001, and the birefringence is 0.160.", "Born charges in e, as means over directions, with their range over an element's sites: Ba +2.82, Te +4.19 to +4.29, O −2.64 to −1.78.", "Static permittivity, with the ions free and the cell held: 9.74 along b, and from 13.0 to 30.2 in the plane of a and c, with a mean of 17.6. Of the 13.6 that the ions add to the mean, 2.18 comes from the vibration at 262 cm⁻¹ (kinetic energy 80% O and 19% Te) and 1.33 from that at 117 cm⁻¹ (67% Te and 31% O). The lowest vibration that adds 0.1 or more is at 39 cm⁻¹ (77% Te and 20% O), and adds 0.19. The polar vibrations' mean frequency, weighted by what each adds and taken over inverse squares, is 109 cm⁻¹.", "Optical vibrations at Γ, without the longitudinal shift, run from 21 to 818 cm⁻¹, and number 165. The lowest one's kinetic energy is 73% Te and 19% O, and the highest one's 90% O and 10% Te. With the field that a long polar wave brings, the highest frequency in any direction is 819 cm⁻¹."], "on_the_method": {"caveats": ["Our DFT code calculated the response to a field and the vibrations at Γ by perturbation theory in HSE06+D3, for the relaxed crystal. The field's k-mesh was a little too coarse. So the response is corrected by two thirds of the change that r²SCAN shows from that mesh to a converged one, since HSE06's electronic permittivity changed by about that share in our tests."]}}, "run_times": {"this_calculation": ["Our DFT code, HSE06+D3 DFPT Γ-point phonons with their ground state (56 atoms, 12 k-points): 88 min on 32 vCPUs (AMD EPYC).", "Our DFT code, HSE06 single point (56 atoms, 5 k-points): 87 s on 16 vCPUs (Intel Xeon).", "Our DFT code, HSE06 DFPT permittivity and Born charges with their ground state (56 atoms, 5 k-points): 23 min on 32 vCPUs (AMD EPYC).", "Our DFT code, r²SCAN DFPT permittivity and Born charges with their ground state (56 atoms, 5 k-points): 6.8 min on 16 vCPUs (Intel Xeon).", "Our DFT code, r²SCAN DFPT permittivity and Born charges with their ground state (56 atoms, 12 k-points, further k-points of its own for the field's response): 56 s on 16 vCPUs (AMD EPYC).", "Together these used 62 vCPU-hours."]}}